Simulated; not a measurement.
{"formula": "GaSiP3", "space_group": "Pnma", "property": "optical response and colour of a metal", "method": {"name": "r²SCAN", "program": "dft", "known_error": "In our tests on 21 metals, its reflectance near 633 nm missed the measured one by 4 percentage points in the median, but by 19 to 28 in copper, TiN and AuAl₂, and in an earlier test by 38 in VN."}, "notes": ["The spectrum is that of independent particles, without local fields or spin–orbit coupling. The free electrons' damping isn't calculated, but taken as 0.1 eV. The transitions between bands are smeared by 0.1 eV, and their lifetimes, which would smooth peaks and dips, are left out.", "A reflectance is a flat surface's at normal incidence, and the colour is that of its mirror reflection in daylight. They and ε are means over polarisations. The film is free-standing and has that mean ε, and the sunlight is AM1.5G. The sphere is far smaller than the wavelength, and a value for a range is a mean over photon energy."], "caution": "Some of these results are doubtful; see the notes after them.", "values": {"unscreened_plasma_energy_of_free_electrons_eV": null, "polarisation_of_plasmon_and_onset": "none, as they are those of the mean ε", "lowest_plasmon_eV": null, "interband_onset_eV": 1.22, "reflectance_percent": {"450 nm": 47, "550 nm": 46, "633 nm": 44, "650 nm": 44}, "permittivity_at_633_nm": {"ε1": 23, "ε2": 7.1}, "interband_ε2": {"0.5 eV": 0.02, "0.75 eV": 0.01, "1 eV": 0.3, "1.25 eV": 1.3, "1.5 eV": 3.9, "2 eV": 7.7, "3 eV": 17, "5 eV": 16}, "colour_CIELAB": {"L*": 74, "a*": -1, "b*": -1, "C*": 2}, "sunlight_absorbed_by_an_opaque_piece_percent": 57, "daylight_through_a_10_nm_film_percent": 26, "width_of_hyperbolic_range_eV": 0.0, "absorption_of_a_small_sphere_in_water_um2_per_um3": {"400 to 700 nm": 5.1, "700 to 1350 nm": 0.63}, "mean_interband_ε2_from_800_to_2500_nm": 1.0}, "structure": {"cell": {"a": 5.83, "b": 9.997, "c": 6.263}, "sites": [["Ga", "4a", 0, 0, 0], ["Si", "4c", 0.0047, 0.25, 0.4286], ["P", "4c", 0.1165, 0.25, 0.0873], ["P", "8d", 0.1089, 0.0608, 0.6013]], "relaxed_in": "r²SCAN", "starting_structure": "a calculated one from the Alexandria database"}, "ground_state": {"method": "r²SCAN", "program": "dft", "energy_above_hull_meV_per_atom": 103, "magnetic_order": "none"}, "notes_on_the_results": {"notes": ["In this method it is a semimetal, whose few free carriers depend on how the Fermi level is smeared. Their plasma energy comes out about 0.3 eV (0.4 along a, 0.2 along b and 0.4 along c), which is too rough to count as a value, and the plasmon gets none either.", "Up to 8 eV, the mean ε₂ of the transitions between bands has a local peak of 22 at 4.2 eV. It first reaches 1 at 1.22 eV.", "At 633 nm, depending on the polarisation, it reflects 46% along a, 43% along b and 44% along c, a contrast of 3 points.", "The absorption of a small sphere of it in water has no strong, clear peak between 0.5 and 5 eV, but rises to 32 μm² per μm³ by 5 eV. The sphere's plasmon needs ε₁ near −3.5 and a small ε₂.", "From 4.37 eV to 4.99 eV, ε₁ is negative for one polarisation and positive for another. But to count as hyperbolic it has to be larger in size than ε₂ in both, and no such range is 0.05 eV wide. Within that stretch it comes nearest at 4.63 eV, where ε is 2.6 + 17i along a, −3.2 + 22i along b and −1.1 + 16i along c.", "The remaining notes are on the crystal's structure and ground state.", "The ground state's bands, in r²SCAN, touch or overlap only slightly, and that functional can close a real gap."]}, "run_times": {"this_property": ["r²SCAN single point with independent-particle optics (20 atoms, 90 k-points, 45-point k-mesh for the optics, 171 bands, k·p interpolation between the k-points): 84 s on 4 vCPUs (AMD EPYC)."]}}